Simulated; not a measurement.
{"formula": "HfPd5Zn", "space_group": "P4/mmm", "property": "orbital make-up of the electronic states", "method": {"name": "r²SCAN, with Löwdin's projections of the states", "program": "our DFT code", "known_error": "In our tests on 61 crystals, our DFT code and VASP agreed within 0.05 eV on a centre and 1 point on a share nine times in ten, but another choice of orbitals often changes a share by 10 to 60% of itself, and typically moves a centre by 0.1 eV, or by 0.3 for an early metal's d and 0.7 for a metal's p."}, "notes": ["Our DFT code projects the states on free atoms' orbitals, made orthogonal by Löwdin's method, and our own script averages over energy, so counts and shares are approximate.", "A shell's centre is the mean energy of the middle 80% of its filled states, over all its element's atoms, and its marks are the means around their 10% and 90% points. Its count includes its share of the bonds, so a formally empty shell has one too.", "In our tests against measurement (in arXiv:1505.05245 and arXiv:2007.11150), r²SCAN put the d states of Zn and Cd 1.6 to 3.2 eV too high.", "Energies are from the Fermi level, and states are counted down to −12 eV, or −17 for Hf 5d and Zn 3d. A shell may have gaps between its marks, so its centre is a mean and needn't be a level. Weight in a distant band can pull a mark far out, and the centre too.", "Densities of states are of both spins, and are converged to about 5%, except beside narrow peaks and in dips. Those at the Fermi level are averaged over about 0.1 eV, so beside a steep edge they take in its tail.", "These states are calculated without spin–orbit coupling, which would split Hf 5d."], "caution": "Some of these results are doubtful; see the notes after them.", "values": {"filled_shells": {"Hf 5d": {"electrons_per_atom": 2.7, "centre_eV": -2.96, "lower_mark_eV": -4.7, "upper_mark_eV": -0.4}, "Pd 4d": {"electrons_per_atom": 9.4, "centre_eV": -2.67, "lower_mark_eV": -4.5, "upper_mark_eV": -1.0}, "Zn 3d": {"electrons_per_atom": 10.0, "centre_eV": -6.79, "lower_mark_eV": -6.9, "upper_mark_eV": -5.9}}, "states_at_the_fermi_level_per_eV_per_atom": 0.35, "mean_states_per_eV_per_atom_in_ranges_from_the_fermi_level": {"−1.5 to 0 eV": 1.02, "−0.3 to 0 eV": 0.56, "0 to 0.3 eV": 0.29, "0 to 1.5 eV": 0.16}, "shares_at_the_fermi_level_percent": {"Pd 4d": 31, "Hf 5d": 25, "the rest": 43}, "states_at_the_fermi_level_per_eV_per_atom_of_its_element": {"Hf 5d": 0.61, "Pd 4d": 0.15, "Zn 3d": 0.008}}, "structure": {"cell": {"a": 4.035, "c": 6.897}, "sites": [["Hf", "1a", 0, 0, 0], ["Pd", "1c", 0.5, 0.5, 0], ["Pd", "4i", 0, 0.5, 0.2783], ["Zn", "1d", 0.5, 0.5, 0.5]], "relaxed_in": "r²SCAN", "starting_structure": "a calculated one from the Alexandria database"}, "ground_state": {"method": "r²SCAN", "program": "our DFT code", "energy_above_hull_meV_per_atom": 88, "magnetic_order": "none"}, "notes_on_the_results": {"notes": ["Within 1.5 eV of the Fermi level the density of states, per eV and atom and averaged over about 0.1 eV, is highest (1.69) at the lower end of that range. Within 1.5 eV of the Fermi level it is lowest (0.063) at +1.40 eV.", "The rest of the states lies in shells that aren't named, such as most elements' outer s, or in no orbital, as between the atoms. At the Fermi level it is so large that the named shells are a poor description. Most metals' empty p shells aren't projected on, so their neighbours' counts and shares take in part of that weight."]}, "run_times": {"this_property": ["Our DFT code, r²SCAN single point with density of states (7 atoms, 405 k-points, 2,560-point k-mesh for the density of states): 66 s on 4 vCPUs (Intel Xeon)."]}}